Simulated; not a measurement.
{"material": "amorphous Si₃₄Ga₂₀Te₃₀Se₁₆", "nominal_atomic_percent": {"Ga": 20.0, "Se": 16.0, "Si": 34.0, "Te": 30.0}, "how_its_cells_were_made": "A learned potential (a NEP) cooled 6 melts of about 100 atoms (starting temperature 1200 K) at 0.7 K/ps, under 0.3 GPa, and another, PET-MAD, annealed them. VASP, in r²SCAN+rVV10 without spin, then relaxed each glass's atoms and volume at 0 K. The melts were cooled under a load, which was chosen to bring six trial glasses near their measured densities. So fast a quench leaves more disorder than a real glass has, and the composition may really crystallise or unmix.", "cells": 6, "density": {"method": "The volume that VASP's r²SCAN+rVV10 gave after the learned potential's quench.", "known_error": "It was about 4% under the measured density in 32 chalcogenide glasses and films.", "g_per_cm3": 4.34}, "thermal_conductivity": {"method": "Calculated by the harmonic theory of Allen and Feldman, in r²SCAN+rVV10 without spin, by our plane-wave PAW DFT code. That relaxed each cell's atoms again at its volume, to 0.003 eV/Å, and found its force constants by perturbation theory, at 420 eV and Γ. They were interpolated to 4×4×4 wavevectors, with the long-ranged forces of the Born charges. A mode's diffusivity sums its couplings to the others by the heat flux, and we gave that sum's delta function a Gaussian's standard deviation of 0.48 to 0.51 meV, which is four spacings of the lower half of the modes. The modes have Bose–Einstein statistics, and the structure is frozen at every temperature. Anharmonicity, the long free paths of sound waves, any electrons' heat and a film's interfaces are left out.", "known_error": "It usually reads low, and it failed its check on changes. For about 35 chalcogenide glasses and films at room temperature, it gave a median of about 0.75 of the measured value, and 0.6 to 1.15 for eight in ten. Most bulk selenides read about 0.7, as did Ge₂Sb₂Te₅, the best-measured film, while one laboratory's films and two Te-rich glasses mostly read high. It followed the changes among bulk Ge–Ga–Se glasses, but among like tellurides it did worse than assuming none. Other temperatures are unchecked, and many such glasses soften or crystallise below 600 K.", "numerical_tests": "In tests on about ten chalcogenide cells, another k-point moved the value at 300 K by up to 4%, and the recommended 500 eV by about 1% at most. Leaving out the Born charges' forces lowered it by 2 to 6%. VASP's force constants, with our own sum, gave 7% more in one cell. Twice the atoms moved GeSe₂'s by −1 ± 3%.", "at_300_k_w_per_m_k": 0.167, "its_standard_error_over_the_cells": 0.006, "by_cell_at_300_k_w_per_m_k": {"1": 0.163, "2": 0.171, "3": 0.185, "4": 0.141, "5": 0.169, "6": 0.175}, "thermal_diffusivity_at_300_k_mm2_per_s": 0.126, "by_temperature_w_per_m_k": {"100 K": 0.145, "150 K": 0.157, "200 K": 0.163, "250 K": 0.165, "300 K": 0.167, "400 K": 0.169, "500 K": 0.17, "600 K": 0.171}}, "minimum_thermal_conductivity": {"method": "Cahill and Pohl's formula, for comparison, with the speeds of sound from Voigt's averages of VASP's r²SCAN+rVV10 elastic constants. For those a learned potential proposed how the ions follow a strain.", "known_error": "It reads high. For about 35 chalcogenides, the value at 300 K was a median 1.3 times the measured one, and 1.1 to 2.1 for eight in ten. Such cells' Young's moduli average about 14% under the measured ones, so the speeds are probably a little low.", "longitudinal_and_transverse_speeds_km_per_s": [3.27, 1.88], "at_300_k_w_per_m_k": 0.41, "at_high_temperature_w_per_m_k": 0.42}, "thermodynamics": {"method": "Our harmonic sums over the same r²SCAN+rVV10 modes of our DFT code, at constant volume.", "known_error": "They weren't checked against measurements. They leave out anharmonicity, expansion, the glass transition and the configurational entropy.", "heat_capacity_j_per_g_k": {"100 K": 0.2, "150 K": 0.248, "200 K": 0.276, "250 K": 0.294, "300 K": 0.305, "400 K": 0.317, "500 K": 0.323, "600 K": 0.327}, "vibrational_entropy_at_300_k_j_per_k_and_mole_of_atoms": 35.3, "zero_point_energy_mev_per_atom": 35.7}, "vibrations": {"method": "Our sums over the same harmonic r²SCAN+rVV10 modes and Allen–Feldman diffusivities of our DFT code, with the cells pooled. A participation ratio is 1 where all atoms share a mode's energy equally.", "known_error": "They weren't checked against measurements. In four cells of various glasses, VASP's wavenumbers agreed within about 5 cm⁻¹ (root mean square). So small a cell describes the lowest band poorly, and overstates a localised mode's participation ratio.", "columns": ["per cent of the modes", "their mean diffusivity in mm²/s", "per cent of the conductivity at 300 K", "their mean participation ratio at Γ", "per cent of the infrared intensity at Γ, by the Born charges of every cell"], "by_wavenumber_per_cm": {"0 to 50": [9.8, 0.385, 32.7, 0.26, 1.3], "50 to 100": [24.8, 0.191, 40.8, 0.36, 5.0], "100 to 150": [15.1, 0.099, 12.8, 0.3, 8.4], "150 to 200": [12.2, 0.063, 6.3, 0.22, 19.8], "200 to 250": [9.0, 0.047, 3.3, 0.15, 19.2], "250 to 300": [4.9, 0.025, 0.9, 0.14, 8.9], "300 to 350": [5.9, 0.025, 1.1, 0.09, 12.3], "350 to 400": [7.3, 0.026, 1.3, 0.09, 14.6], "400 to 450": [5.0, 0.015, 0.5, 0.08, 6.1], "450 to 500": [4.5, 0.013, 0.3, 0.07, 3.9], "500 to 550": [1.5, 0.004, 0.0, 0.05, 0.7]}}, "dielectric_response": {"method": "Perturbation theory in r²SCAN+rVV10 by our DFT code, on one shifted k-point, with the ions' part from the harmonic modes at Γ. One soft mode can dominate that part in a cell, so these are medians over every cell.", "known_error": "These weren't checked against measurements, and defect levels in a quenched cell's gap can inflate them. In 99 chalcogenide cells the electronic constant was a median 6% above that of a method in VASP, and the static one 9%. In every cell, the program warned that the k-points may be too few for this response.", "electronic_dielectric_constant": 10.1, "static_dielectric_constant": 13.4, "mean_born_charges_e": {"Ga": 2.04, "Se": -1.74, "Si": 0.77, "Te": -1.34}}, "run_times": ["r²SCAN+rVV10 relaxation, perturbation theory with a field and Allen–Feldman sums in our DFT code, 6 runs (100 atoms): 2,312 to 3,708 s each on 16 vCPUs (AMD EPYC)."]}